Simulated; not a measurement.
{"formula": "CaPtO3", "space_group": "Cmcm", "property": "orbital make-up of the electronic states", "method": {"name": "r²SCAN, with Löwdin's projections of the states", "program": "our DFT code", "known_error": "In our tests on 61 crystals, our DFT code and VASP agreed within 0.05 eV on a centre and 1 point on a share nine times in ten, but another choice of orbitals often changes a share by 10 to 60% of itself, and typically moves a centre by 0.1 eV, or by 0.3 for an early metal's d and 0.7 for a metal's p."}, "notes": ["Our DFT code projects the states on free atoms' orbitals, made orthogonal by Löwdin's method, and our own script averages over energy, so counts and shares are approximate.", "A shell's centre is the mean energy of the middle 80% of its filled states, over all its element's atoms, and its marks are the means around their 10% and 90% points. Its count includes its share of the bonds, so a formally empty shell has one too.", "What a shell has below the lowest energy that is counted, as in the 2s bands of N, O and F, is left out, so its count can be short.", "Energies are from the valence-band top, and states are counted down to −12 eV. A shell may have gaps between its marks, so its centre is a mean and needn't be a level. Weight in a distant band can pull a mark far out, and the centre too.", "The shares of the highest filled and the lowest empty state are means over any states that are degenerate with them. Those within 0.3 eV can differ, since a flatter band nearby can outweigh that state.", "The rest of the states lies in shells that aren't named, such as most elements' outer s, or in no orbital, as between the atoms. Most metals' empty p shells aren't projected on, so their neighbours' counts and shares take in part of that weight.", "The empty d shell of Ca is projected on for the shares, and not for the counts.", "The d shell of Ca is wide enough to take in part of the neighbours' states, so its weight in the filled states can be too high.", "These states are calculated without spin–orbit coupling, which would split Pt 5d.", "The remaining notes are on the crystal's structure and ground state.", "The measured crystal that matches it was made under high pressure, and may be only metastable at normal pressure.", "In our tests on compounds of Rh, Ir, Pd, Pt or Au with oxygen or a halogen, the gap in r²SCAN was typically 30 to 50% narrower than HSE06's, which may itself be too wide."], "structure": {"cell": {"a": 3.142, "b": 9.89, "c": 7.35}, "sites": [["Ca", "4c", 0, 0.2496, 0.25], ["Pt", "4a", 0, 0, 0], ["O", "4c", 0, 0.9169, 0.25], ["O", "8f", 0, 0.372, 0.5472]], "relaxed_in": "r²SCAN", "starting_structure": "a measured one from the Crystallography Open Database"}, "values": {"filled_shells": {"Pt 5d": {"electrons_per_atom": 7.6, "centre_eV": -4.01, "lower_mark_eV": -6.8, "upper_mark_eV": -0.7}, "O 2p": {"electrons_per_atom": 5.0, "centre_eV": -3.62, "lower_mark_eV": -6.6, "upper_mark_eV": -1.0}}, "shares_within_0.3_eV_of_the_valence_band_top_percent": {"O 2p": 53, "Pt 5d": 42, "Ca 3d": 3, "the rest": 3}, "shares_within_0.3_eV_of_the_conduction_band_bottom_percent": {"Pt 5d": 50, "O 2p": 33, "Ca 3d": 5, "the rest": 12}, "shares_of_the_highest_filled_state_percent": {"O 2p": 49, "Pt 5d": 46, "Ca 3d": 2, "the rest": 3}, "shares_of_the_lowest_empty_state_percent": {"Pt 5d": 52, "O 2p": 30, "Ca 3d": 6, "the rest": 12}}, "ground_state": {"method": "r²SCAN", "program": "our DFT code", "energy_above_hull_meV_per_atom": 0, "magnetic_order": "none"}, "run_times": {"this_property": ["Our DFT code, r²SCAN single point with density of states, 2 runs (10 atoms, 324 k-points, 2,888-point k-mesh for the density of states): 26 to 27 s each on 16 vCPUs (AMD EPYC).", "Of these, the runs added for the analysis of the shells used 6.9 vCPU-minutes.", "Of these, the runs added for the analysis of the band edges used 7.2 vCPU-minutes."]}}